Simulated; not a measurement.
{"formula": "Ba4Rh3NbO12", "space_group": "R-3m", "property": "dilute substitutional solute", "of": {"solute": "Cu"}, "method": {"name": "r²SCAN supercell, relaxed in a fixed cell and corrected for its strain", "program": "dft", "known_error": "In pure non-magnetic metals, plain r²SCAN missed 22 measured heats of solution by 0.13 eV on average and up to 0.5, 32 changes of volume by 0.6 Å³ and up to 3.8, with transition metals' the worst, and 18 bindings with a vacancy by 0.07 eV and up to 0.2, and all three heats at saturation were 0.3 to 0.7 eV too high; no compound was checked."}, "notes": ["An element's sites are numbered in the order in which the structure lists them."], "structure": {"cell": {"a": 5.776, "c": 28.353}, "sites": [["Ba", "6c", 0, 0, 0.2137], ["Ba", "6c", 0, 0, 0.3709], ["Rh", "3a", 0, 0, 0], ["Rh", "6c", 0, 0, 0.087], ["Nb", "3b", 0, 0, 0.5], ["O", "18h", 0.1584, 0.8416, 0.9565], ["O", "18h", 0.1636, 0.8364, 0.5398]], "relaxed_in": "r²SCAN", "starting_structure": "a guess, made by putting other elements into another crystal's structure, and relaxing or resizing it with learned potentials"}, "values": {"replaces": "Rh", "site": ["Rh", "6c", 0, 0, 0.087], "heat_of_solution_from_its_element_eV": -0.45, "chemical_potential_of_the_replaced_atom_for_that_heat_from_its_element_eV": -1.62, "heat_of_solution_at_saturation_eV": null, "change_of_volume_Å3_per_solute_atom": 0.4, "solute_moment_μB": 0.9}, "ground_state": {"method": "r²SCAN", "program": "dft", "energy_above_hull_meV_per_atom": 0, "magnetic_order": "none"}, "notes_on_the_results": {"notes": ["One atom of Cu took the place of one of Rh or Nb or Ba or O in a supercell of 60 atoms that repeats every 10.0 Å, and the atoms were relaxed in the fixed cell. Each of seven unlike sites was calculated.", "With the Cu on Nb, a check fails. It changes the moments of atoms over 5.8 Å away by up to 0.6 μB, so the supercell has left the crystal's magnetic state. So any figure below for the heat at saturation is only as calculated, and doesn't count as a value.", "Its heat of solution on Rh2 is −0.45 eV, counted from fcc Cu (space group Fm-3m), so dissolving it gives off heat. That is for the growth of the host that favours the solute most, with a chemical potential, counted from the element at 0 K, of −1.62 eV for Rh, in equilibrium with O₂ gas at 1000 K and 1 bar, solid Ba₆Nb₂O₁₁ (structure by analogy) and solid Ba₅Rh₂O₉ (structure by analogy). The heat would be −0.30 eV on Rh1, 0.60 eV on Nb, 2.10 eV on Ba1, 2.32 eV on O1, 2.85 eV on Ba2 and 3.63 eV on O2, in the growth that favours each. So those differences needn't be site preferences. The Cu prefers the site of Rh2 to that of Nb by 1.15 eV where the host is grown poorest in Rh, the site of Rh2 to that of Nb by 0.98 eV where it is poorest in Nb, the site of Rh2 to that of Nb by 1.17 eV where it is poorest in Ba, and the site of Rh2 to that of O1 by 1.16 eV where it is poorest in O. At saturation the heat on Rh2 is 0.24 eV, with chemical potentials, counted from the elements at 0 K, of −0.44 eV for Cu and −1.37 eV for Rh, in equilibrium with O₂ gas at 1000 K and 1 bar, solid Ba₂RhNbO₆ (structure by analogy) and solid BaCuO₂ from the Materials Project. That heat depends on how stable solid Ba₂RhNbO₆ really is, for which only a predicted structure was used. The higher the heat at saturation, the less dissolves.", "With the Cu on Rh2, relaxing moves the nearest atoms: 6 O by 0.01 Å inwards on average. The Cu ends 0.13 Å off the site, and as nearest neighbours has 6 O at 1.99 to 2.06 Å. By the cell's stress and the host's bulk modulus, each atom of Cu would swell the crystal by 0.4 Å³, or 3% of a mean atom's volume. The Cu has a moment of 0.91 μB. A real solute's may fluctuate or be screened, which this calculation can't show, and its size and heat depend on it. The cell has a net moment of 3.88 μB, along the solute's. The host's largest moments, up to 0.64 μB, are on 1 Rh at 2.5 Å from the solute's site.", "On Rh1 the Cu would change the volume by +0.4 Å³, has a moment of 0.78 μB, and has 6 O at 1.98 Å. On O1 it would change the volume by +7.6 Å³, ends 0.82 Å off the site, has next to no moment, and has 2 O at 2.03 to 2.43 Å.", "With the Cu on Ba1, a check fails. It changes the moments of atoms over 5.0 Å away by up to 0.4 μB, so the supercell has left the crystal's magnetic state. With the Cu on O2, a check fails. One Ba lies 6.5 Å away, about as far as the supercell reaches, yet its bond to one O, which is 4.0 Å from the defect, goes from 2.89 to 2.64 Å. So the distortion may be that of the defect and its copies together, and a lone one's may differ. It changes the moments of atoms over 5.0 Å away by up to 0.5 μB, so the supercell has left the crystal's magnetic state. That bears only on a much dearer site's figure.", "No site between the atoms was calculated. Each cell was relaxed again after the Cu had been pushed 0.3 Å off its place, so that no symmetry could hold it. That relaxation gained 0.02 eV for the lone Cu on Nb, but a later run or check failed there, so the results above leave that out. A lower form may still have been missed. Zero-point motion and the entropy of vibrations are left out.", "The remaining notes are on the crystal's structure and ground state.", "The ground state's Fermi level lies about 0.3 eV below a gap of about 1.6 eV, with 2 holes between them for every 20 atoms."]}, "run_times": {"this_property": ["Choice of a supercell: 5 s on 16 vCPUs (Intel Xeon).", "r²SCAN single point, 19 runs: from 28 s (20 atoms, 576 k-points) to 19 min (60 atoms, 192 k-points, spin-polarised) on 16 vCPUs (Intel Xeon), summing to 95 min.", "r²SCAN relaxation in a fixed cell, 28 runs (60 atoms, 3×3×3 k-mesh): from 26 s (5 steps) to 7.8 min (spin-polarised, 11 steps) on 16 vCPUs (Intel Xeon), summing to 69 min.", "Together these used 44 vCPU-hours.", "Its runs, timed or not, include those on the perfect crystal, but not any shared ones behind its elements' energies and its competing phases."]}}